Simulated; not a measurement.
{"formula": "SrSe2O5", "space_group": "P-1", "property": "orbital make-up of the electronic states", "method": {"name": "r²SCAN, with Löwdin's projections of the states", "program": "our DFT code", "known_error": "In our tests on 61 crystals, our DFT code and VASP agreed within 0.05 eV on a centre and 1 point on a share nine times in ten, but another choice of orbitals often changes a share by 10 to 60% of itself, and typically moves a centre by 0.1 eV, or by 0.3 for an early metal's d and 0.7 for a metal's p."}, "notes": ["Our DFT code projects the states on free atoms' orbitals, made orthogonal by Löwdin's method, and our own script averages over energy, so counts and shares are approximate.", "A shell's centre is the mean energy of the middle 80% of its filled states, over all its element's atoms, and its marks are the means around their 10% and 90% points. Its count includes its share of the bonds, so a formally empty shell has one too.", "What a shell has below the lowest energy that is counted, as in the 2s bands of N, O and F, is left out, so its count can be short.", "Energies are from the valence-band top, and states are counted down to −12 eV. A shell may have gaps between its marks, so its centre is a mean and needn't be a level. Weight in a distant band can pull a mark far out, and the centre too.", "The shares of the highest filled and the lowest empty state are means over any states that are degenerate with them. Those within 0.3 eV can differ, since a flatter band nearby can outweigh that state.", "The rest of the states lies in shells that aren't named, such as most elements' outer s, or in no orbital, as between the atoms. Most metals' empty p shells aren't projected on, so their neighbours' counts and shares take in part of that weight.", "The empty d shell of Sr is projected on for the shares, and not for the counts.", "The d shell of Sr is wide enough to take in part of the neighbours' states, so its weight in the filled states can be too high.", "These states are calculated without spin–orbit coupling, which would split Se 4p.", "The remaining notes are on the crystal's structure and ground state.", "The gap in r²SCAN is typically 20 to 30% too narrow, by our tests."], "structure": {"cell": {"a": 6.932, "b": 6.993, "c": 10.909, "alpha": 85.22, "beta": 81.45, "gamma": 79.67}, "sites": [["Sr", "2i", 0.1838, 0.1081, 0.2567], ["Sr", "2i", 0.3058, 0.142, 0.6079], ["Se", "2i", 0.0826, 0.6645, 0.1211], ["Se", "2i", 0.1987, 0.6607, 0.4589], ["Se", "2i", 0.3743, 0.2306, 0.9331], ["Se", "2i", 0.3822, 0.6654, 0.714], ["O", "2i", 0.0321, 0.2754, 0.4726], ["O", "2i", 0.038, 0.7887, 0.2513], ["O", "2i", 0.1629, 0.402, 0.877], ["O", "2i", 0.1852, 0.8385, 0.7339], ["O", "2i", 0.1973, 0.4472, 0.1645], ["O", "2i", 0.2598, 0.0683, 0.0199], ["O", "2i", 0.2928, 0.8673, 0.4459], ["O", "2i", 0.3163, 0.528, 0.5956], ["O", "2i", 0.4495, 0.212, 0.3691], ["O", "2i", 0.4696, 0.1297, 0.7991]], "relaxed_in": "r²SCAN", "starting_structure": "a calculated one from the Materials Project"}, "values": {"filled_shells": {"Se 4p": {"electrons_per_atom": 2.1, "centre_eV": -4.66, "lower_mark_eV": -7.2, "upper_mark_eV": -1.5}, "O 2p": {"electrons_per_atom": 4.9, "centre_eV": -2.49, "lower_mark_eV": -6.0, "upper_mark_eV": -0.6}}, "shares_within_0.3_eV_of_the_valence_band_top_percent": {"O 2p": 75, "Se 4p": 12, "Sr 4d": 2, "the rest": 12}, "shares_within_0.3_eV_of_the_conduction_band_bottom_percent": {"Se 4p": 56, "O 2p": 23, "Sr 4d": 4, "the rest": 17}, "shares_of_the_highest_filled_state_percent": {"O 2p": 74, "Se 4p": 12, "Sr 4d": 1, "the rest": 13}, "shares_of_the_lowest_empty_state_percent": {"Se 4p": 53, "O 2p": 24, "Sr 4d": 4, "the rest": 18}}, "ground_state": {"method": "r²SCAN", "program": "our DFT code", "energy_above_hull_meV_per_atom": 0, "magnetic_order": "none"}, "run_times": {"this_property": ["Our DFT code, r²SCAN single point with density of states, 2 runs (32 atoms, 48 k-points, 384-point k-mesh for the density of states): 89 s to 1.7 min each on 16 vCPUs (AMD EPYC).", "Of these, the runs added for the analysis of the shells (methods run: r²SCAN) used 24 vCPU-minutes.", "Of these, the runs added for the analysis of the band edges (methods run: r²SCAN) used 28 vCPU-minutes.", "A calculation may also rest on runs that weren't added for it."]}}